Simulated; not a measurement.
{"formula": "TiPd3In2", "space_group": "Cmmm", "property": "optical response and colour of a metal", "method": {"name": "r²SCAN", "program": "dft", "known_error": "In our tests on 21 metals, its reflectance near 633 nm missed the measured one by 4 percentage points in the median, but by 19 to 28 in copper, TiN and AuAl₂, and in an earlier test by 38 in VN."}, "notes": ["The spectrum is that of independent particles, without local fields or spin–orbit coupling. The free electrons' damping isn't calculated, but taken as 0.1 eV. The transitions between bands are smeared by 0.1 eV, and their lifetimes, which would smooth peaks and dips, are left out.", "A reflectance is a flat surface's at normal incidence, and the colour is that of its mirror reflection in daylight. They and ε are means over polarisations. The film is free-standing and has that mean ε, and the sunlight is AM1.5G. The sphere is far smaller than the wavelength, and a value for a range is a mean over photon energy.", "The lowest plasmon is taken as the first energy at which ε₁ rises through zero with an ε₂ under 2, or under 5 if that zero is sharp. The strongest peak of energy loss can lie far higher. Over 8 eV ε₁ often grazes zero, so the plasmon can be many eV wide, and another zero could have counted. Its energy hasn't been tested against measurement."], "values": {"unscreened_plasma_energy_of_free_electrons_eV": 3.32, "least_unscreened_plasma_energy_over_polarisations_eV": 2.36, "polarisation_of_plasmon_and_onset": "along c", "lowest_plasmon_eV": 11.7, "interband_onset_eV": null, "reflectance_percent": {"450 nm": 52, "550 nm": 53, "633 nm": 52, "650 nm": 53}, "permittivity_at_633_nm": {"ε1": 2.1, "ε2": 21}, "interband_ε2": {"0.5 eV": 79, "0.75 eV": 41, "1 eV": 30, "1.25 eV": 28, "1.5 eV": 23, "2 eV": 20, "3 eV": 14, "5 eV": 9.2}, "colour_CIELAB": {"L*": 78, "a*": -1, "b*": 0, "C*": 1}, "sunlight_absorbed_by_an_opaque_piece_percent": 43, "daylight_through_a_10_nm_film_percent": 22, "width_of_hyperbolic_range_eV": 0.0, "absorption_of_a_small_sphere_in_water_um2_per_um3": {"400 to 700 nm": 14, "700 to 1350 nm": 5.7}, "mean_interband_ε2_from_800_to_2500_nm": 36}, "structure": {"cell": {"a": 4.579, "b": 13.796, "c": 6.428}, "sites": [["Ti", "4i", 0, 0.1627, 0], ["Pd", "4k", 0, 0, 0.2449], ["Pd", "8n", 0, 0.3233, 0.2228], ["In", "2b", 0.5, 0, 0], ["In", "2c", 0.5, 0, 0.5], ["In", "4j", 0, 0.1675, 0.5]], "relaxed_in": "r²SCAN", "starting_structure": "a calculated one from the Alexandria database"}, "ground_state": {"method": "r²SCAN", "program": "dft", "energy_above_hull_meV_per_atom": 4, "magnetic_order": "none"}, "notes_on_the_results": {"notes": ["The free electrons' plasma energy is 3.32 eV (3.6 along a, 2.4 along b and 3.8 along c). The plasmon is given for light polarised along c, where the crystal conducts best. That polarisation's ε₁ first rises through zero at 0.74 eV, but with an ε₂ of 43 that is too damped to count as a plasmon. The lowest zero that is sharp, or has little loss, is the plasmon at 11.70 eV.", "For light polarised along c, the ε₂ of the transitions between bands is already over 1 at 0.3 eV, the lowest energy that is looked at, so no onset is given. A clear window, in which it stays under 1 just above the plasmon, is looked for only where the plasmon lies under 5 eV.", "At 633 nm, by axis, ε is 2.7 + 20i along a, 3.9 + 18i along b and −0.22 + 25i along c. Depending on the polarisation, it reflects 51% along a, 49% along b and 57% along c, a contrast of 9 points by the unrounded values.", "The absorption of a small sphere of it in water has no strong, clear peak between 0.5 and 5 eV, but rises to 57 μm² per μm³ by 5 eV. The sphere's plasmon needs ε₁ near −3.5 and a small ε₂.", "From 0.95 eV to 1.69 eV, ε₁ is negative for one polarisation and positive for another, and that is the widest of several such stretches. But to count as hyperbolic it has to be larger in size than ε₂ in both, and no such range is 0.05 eV wide. Within that stretch it comes nearest at 1.08 eV, where ε is −6.4 + 21i along a, 5.8 + 34i along b and −2.4 + 35i along c."]}, "run_times": {"this_property": ["r²SCAN single point with independent-particle optics (12 atoms, 320 k-points, 80-point k-mesh for the optics, 194 bands, k·p interpolation between the k-points): 3.1 min on 4 vCPUs (AMD EPYC)."]}}